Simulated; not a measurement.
{"formula": "RbCeAuSe3", "space_group": "Cmcm", "property": "orbital make-up of the electronic states", "method": {"name": "r²SCAN+rVV10, with Löwdin's projections of the states", "program": "our DFT code", "known_error": "In our tests on 61 crystals, our DFT code and VASP agreed within 0.05 eV on a centre and 1 point on a share nine times in ten, but another choice of orbitals often changes a share by 10 to 60% of itself, and typically moves a centre by 0.1 eV, or by 0.3 for an early metal's d and 0.7 for a metal's p."}, "notes": ["Our DFT code projects the states on free atoms' orbitals, made orthogonal by Löwdin's method, and our own script averages over energy, so counts and shares are approximate.", "A shell's centre is the mean energy of the middle 80% of its filled states, over all its element's atoms, and its marks are the means around their 10% and 90% points. Its count includes its share of the bonds, so a formally empty shell has one too.", "Energies are from the valence-band top, and states are counted down to −12 eV, or −17 for Rb 4p, Ce 5d and Se 4p. A shell may have gaps between its marks, so its centre is a mean and needn't be a level. Weight in a distant band can pull a mark far out, and the centre too.", "The shares of the highest filled and the lowest empty state are means over any states that are degenerate with them. Those within 0.3 eV can differ, since a flatter band nearby can outweigh that state.", "The rest of the states lies in shells that aren't named, such as most elements' outer s, or in no orbital, as between the atoms. Most metals' empty p shells aren't projected on, so their neighbours' counts and shares take in part of that weight.", "The d shell of Ce is wide enough to take in part of the neighbours' states, so its weight in the filled states can be too high.", "The remaining notes are on the crystal's structure and ground state.", "r²SCAN leaves the 4f electron of trivalent Ce at the Fermi level, which can make an insulator a metal. A partly filled 4f shell has several states in r²SCAN, and a calculation can end in one that is up to 0.1 eV per atom above the lowest.", "With spin–orbit coupling a gap in r²SCAN+rVV10 is usually too narrow, so it needn't be nearer the real one than the gap without."], "caution": "The crystal's structure or ground state is in some doubt; see the notes after the results.", "structure": {"cell": {"a": 4.218, "b": 14.894, "c": 10.778}, "sites": [["Rb", "4c", 0, 0.252, 0.25], ["Ce", "4a", 0, 0, 0], ["Au", "4c", 0, 0.5426, 0.25], ["Se", "4c", 0, 0.9329, 0.25], ["Se", "8f", 0, 0.3714, 0.5446]], "relaxed_in": "r²SCAN+rVV10", "starting_structure": "a calculated one, made by putting other elements into a structure from the Materials Project or the Crystallography Open Database and relaxing it with the learned potential PET-OMat"}, "values": {"filled_shells": {"Rb 4p": {"electrons_per_atom": 6.0, "centre_eV": -10.66, "lower_mark_eV": -10.8, "upper_mark_eV": -10.6}, "Ce 5d": {"electrons_per_atom": 2.2, "centre_eV": null, "lower_mark_eV": null, "upper_mark_eV": -1.0}, "Ce 4f": {"electrons_per_atom": 1.1, "centre_eV": -0.78, "lower_mark_eV": -2.0, "upper_mark_eV": -0.3}, "Au 5d": {"electrons_per_atom": 9.6, "centre_eV": -3.64, "lower_mark_eV": -4.5, "upper_mark_eV": -1.0}, "Se 4p": {"electrons_per_atom": 4.6, "centre_eV": -2.16, "lower_mark_eV": -4.5, "upper_mark_eV": -0.5}}, "shares_within_0.3_eV_of_the_valence_band_top_percent": {"Se 4p": 53, "Au 5d": 21, "Ce 4f": 20, "Ce 5d": 3, "the rest": 3}, "shares_within_0.3_eV_of_the_conduction_band_bottom_percent": {"Ce 4f": 96, "Se 4p": 2, "Ce 5d": 1, "the rest": 1}, "shares_of_the_highest_filled_state_percent": {"Se 4p": 46, "Ce 4f": 34, "Au 5d": 19, "the rest": 1}, "shares_of_the_lowest_empty_state_percent": {"Ce 4f": 98, "the rest": 1}}, "ground_state": {"method": "r²SCAN+rVV10", "program": "our DFT code", "energy_above_hull_meV_per_atom": 0, "magnetic_order": "none"}, "notes_on_the_results": {"notes": ["Part of Ce 5d lies far down, among the s bands, which pull its lower mark down to −11.1 eV, and can pull its centre too, which comes out at −3.28 eV, so neither is given as a value.", "The highest energy at which Rb 4p holds most of the states is −10.52 eV, and the next band begins 5.20 eV above that.", "These states are calculated without spin–orbit coupling, which would split Au 5d, Ce 4f, Rb 4p and Se 4p.", "The remaining notes are on the crystal's structure and ground state.", "At its size, the gap in r²SCAN+rVV10 is typically 20 to 40% too narrow, by our tests, and can be under half the real one.", "Its Ce comes out tetravalent, with no moment, which is doubtful in a compound without N, O, F or Cl: in our tests Ce was trivalent in all 30 such compounds that had a gap and a measured structure, though most of their formulas ask for that. So the real crystal, if it exists, may have moments on Ce, and then a narrower gap or none, whatever the method's usual error."]}, "run_times": {"this_property": ["Our DFT code, r²SCAN+rVV10 single point with density of states (12 atoms, 147 k-points, 1,176-point k-mesh for the density of states): 36 s on 16 vCPUs (AMD EPYC)."]}}